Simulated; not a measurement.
{"formula": "ScSbSe3", "space_group": "P2_1/m", "property": "effective masses", "method": {"name": "r²SCAN+rVV10 without spin–orbit coupling or phonons, as the bare bands' conductivity masses, averaged over each edge's carriers at 300 K", "program": "The DFT code and BoltzTraP2 26.3.1", "known_error": "In our tests against HSE06 with spin–orbit coupling, r²SCAN's mean masses were 8% off for the electrons of 12 semiconductors and 13% off for the holes of nine, which were mostly too light."}, "notes": ["The layers lie in the ab plane.", "A carrier's mass is the harmonic mean over directions.", "The distance to the next band is the least at one k-point, among the states within 0.1 eV of the edge.", "Spin–orbit coupling on its heavy atoms can change the masses markedly.", "Values are capped at 50 mₑ. A heavier mass is only rough, and the interpolation's noise can make it far too light.", "Coordinates of k are in the reciprocal axes of the conventional cell.", "The remaining notes are on the crystal's structure and ground state.", "Without spin–orbit coupling, a narrow gap in r²SCAN+rVV10 of a compound of Sb, Te, Hg or Tl can be too wide as well as too narrow."], "structure": {"cell": {"a": 7.007, "b": 3.888, "c": 9.657, "beta": 89.94}, "sites": [["Sc", "2e", 0.0688, 0.25, 0.326], ["Sb", "2e", 0.4195, 0.25, 0.7017], ["Se", "2e", 0.0876, 0.25, 0.8323], ["Se", "2e", 0.397, 0.25, 0.1587], ["Se", "2e", 0.7772, 0.25, 0.5095]], "relaxed_in": "r²SCAN+rVV10", "starting_structure": "a calculated one from the Alexandria database"}, "values": {"electron_mass_mₑ": 0.81, "electron_masses_by_direction_mₑ": {"along b": 0.38, "along a": 0.94, "along c": "over 50"}, "electron_mass_within_layers_mₑ": 0.54, "electron_density_of_states_mass_mₑ": 1.7, "effective_density_of_conduction_states_at_300_K_per_cm3": 5.6e+19, "conduction_bottom_at": "near k = (0.02, 0, 0.26)", "distance_to_the_next_conduction_band_eV": 0.4, "hole_mass_mₑ": 0.56, "hole_masses_by_direction_mₑ": {"at 29° from a": 0.35, "at 29° from the normal to the ab plane": 0.61, "along b": 1.1}, "hole_mass_within_layers_mₑ": 0.58, "hole_density_of_states_mass_mₑ": 0.71, "effective_density_of_valence_states_at_300_K_per_cm3": 1.5e+19, "valence_top_at": "zone-boundary point k = (0.5, 0, 0)", "distance_to_the_next_valence_band_eV": 0.7}, "ground_state": {"method": "r²SCAN+rVV10", "program": "dft", "energy_above_hull_meV_per_atom": 27, "magnetic_order": "none"}, "notes_on_the_results": {"notes": ["Electrons, whose edge lies at a point near k = (0.02, 0, 0.26): 0.38 mₑ along b, 0.94 along a and 50 along c, with a harmonic mean of 0.81. Within the layers the mass runs from 0.38 mₑ along b to 0.94 along a, with a harmonic mean of 0.54. Their density-of-states mass, with all bands and valleys, is 1.71 mₑ. At the edge's own wavevector, the next band lies 0.46 eV higher. Among the states within 0.1 eV of the edge, that vertical distance falls to about 0.40 eV."]}, "run_times": {"this_property": ["r²SCAN+rVV10 single point with band energies, 6 runs (10 atoms, 96 k-points): from 7 s (bands at 59 k-points) to 14 s (bands at 320 k-points) on 16 vCPUs (AMD EPYC), summing to 71 s.", "r²SCAN+rVV10 single point with band energies (10 atoms, 96 k-points, bands at 1 k-point): 13 s on 4 vCPUs (AMD EPYC).", "BoltzTraP2, band interpolation and Boltzmann transport (10 atoms, 3 bands, 742 irreducible k-points): 20 s on 4 vCPUs (AMD EPYC).", "Together these used 21 vCPU-minutes."]}}